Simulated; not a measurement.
{"formula": "SrMg9Au2", "space_group": "I4_1/amd", "property": "electric field gradients and quadrupole couplings", "method": {"name": "r²SCAN", "program": "dft", "known_error": "These runs use's own PAW data, which differ from the ground state's."}, "notes": ["The gradients are for atoms at rest. Vzz is the tensor's principal value of largest size. A coupling is the size of eQVzz/h, for the isotope's tabulated quadrupole moment Q (Stone, IAEA, INDC(NDS)-0833, 2021). A site's number counts its element's sites in the structure's order.", "Spin–orbit coupling is left out, which can move the gradients at and beside Au. In our tests it moved some heavy elements' by next to nothing, and Bi's in Bi₂Se₃ by over half."], "caution": "Some of these results are doubtful; see the notes after them.", "structure": {"origin_choice": 2, "cell": {"a": 11.926, "c": 7.675}, "sites": [["Sr", "4a", 0, 0.75, 0.125], ["Mg", "4b", 0, 0.25, 0.375], ["Mg", "32i", 0.1233, 0.0503, 0.1923], ["Au", "8d", 0, 0, 0.5]], "relaxed_in": "r²SCAN", "starting_structure": "a calculated one from the Alexandria database"}, "values": {"sites": {"Sr": {"Vzz_1e21_V_per_m2": -1.1, "asymmetry": 0.0, "isotope": "87Sr", "quadrupole_coupling_size_MHz": 8.12, "highest_NQR_line_MHz": 1.35}, "Mg1": {"Vzz_1e21_V_per_m2": 0.52, "asymmetry": 0.0, "isotope": "25Mg", "quadrupole_coupling_size_MHz": 2.49, "highest_NQR_line_MHz": 0.746}, "Mg2": {"Vzz_1e21_V_per_m2": -0.87, "asymmetry": 0.7, "isotope": "25Mg", "quadrupole_coupling_size_MHz": 4.18, "highest_NQR_line_MHz": 1.16}, "Au": {"Vzz_1e21_V_per_m2": 8.96, "asymmetry": 0.63, "Vzz_axis": "at 85° to its shortest bond (to Mg)", "isotope": "197Au", "quadrupole_coupling_size_MHz": 119, "highest_NQR_line_MHz": 63.1}}}, "ground_state": {"method": "r²SCAN", "program": "dft", "energy_above_hull_meV_per_atom": 16, "magnetic_order": "none"}, "notes_on_the_results": {"notes": ["By Löwdin's projections in the DFT code, Au's d orbitals hold 9.81 electrons, and dxy + dx²−y² − (dxz + dyz)/2 − dz² is −0.01, with z along the axis of Vzz. These counts move charge from anions to cations, so they compare only between sites with like neighbours, and to about 0.03 electron. A positive imbalance makes Vzz more positive, but uneven p orbitals, which aren't counted, often outweigh it.", "The gradient at Au is less sure than the known error says. Those of linear gold(I) were 11 to 38% too small, and those of square-planar gold(III) up to 1.9 mm/s off, most of all where the measured one is near zero.", "At Sr, Mg1 and Mg2, a coarser mesh of k-points may change the gradient by up to a quarter, or by 0.04 × 10²¹ V/m² where it is small."]}, "run_times": {"this_property": ["r²SCAN single point with electric field gradients (24 atoms, 360 k-points): 2.8 min on 4 vCPUs (Intel Xeon).", "r²SCAN single point with electric field gradients on a coarser k-mesh as a check (24 atoms, 180 k-points): 61 s on 4 vCPUs (Intel Xeon).", "r²SCAN single point (24 atoms, 180 k-points): 19 s on 16 vCPUs (AMD EPYC).", "Together these used 20 vCPU-minutes."]}}